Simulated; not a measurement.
{"formula": "Hg2CdS3", "space_group": "Cc", "property": "a calculation that gave no result", "of": {"calculation": "a search for hops corrected in HSE06", "settings": {"ion": "S", "by": "interstitial", "charge": 0, "directions": 1}}, "method": {"name": "a search for hops corrected in HSE06, for the crystal as relaxed in r²SCAN+rVV10", "program": "dft"}, "caution": "The crystal's structure or ground state is in some doubt; see the notes after the results.", "structure": {"cell": {"a": 7.2, "b": 12.468, "c": 7.207, "beta": 109.52}, "sites": [["Hg", "4a", 0.0004, 0.0831, -0.0008], ["Hg", "4a", 0, 0.2507, 0.5], ["Cd", "4a", 0.4993, 0.0834, 0.4988], ["S", "4a", 0.3727, 0.4163, 0.1234], ["S", "4a", 0.3766, 0.0818, 0.1264], ["S", "4a", 0.3762, 0.249, 0.624]], "relaxed_in": "r²SCAN+rVV10", "starting_structure": "a calculated one from the Alexandria database"}, "ground_state": {"method": "r²SCAN+rVV10", "program": "dft", "energy_above_hull_meV_per_atom": 32, "magnetic_order": "none"}, "notes_on_the_results": {"notes": ["No barrier is given for interstitial S in a neutral cell, since one candidate hop's saddle wasn't reached or wasn't sought, and the learned potential's rough energy halfway along it, 0.28 eV in this supercell, leaves open that this hop gives a lower path, once 0.05 eV is allowed for that energy's error. The search ran in the learned potential PET-MAD, in a supercell of 60 atoms that repeats every 11.8 Å, with the crystal's lattice held. The supercell is neutral, but its interstitial may pass charge to the crystal's bands, and a real one may be charged. The lattice is r²SCAN+rVV10's, and HSE06's own could give another barrier. Nothing is added to HSE06 for the dispersion forces that the ground state's method has. r²SCAN+rVV10 by the DFT code ran first, and put the saddle that seems to limit the path at 0.24 eV above one form of the interstitial, which needn't be the lowest in r²SCAN+rVV10, with no correction for the cell's size. That isn't HSE06's value. r²SCAN+rVV10's forces were already small for the interstitial and the saddle, which it left as the potential had relaxed them. As the potential relaxes it, without DFT, the interstitial can rest in several forms. Form A is a pair of S atoms 2.10 Å apart that share one S3 site. Form B, which is 0.01 eV higher, is a pair of S atoms 2.06 Å apart that share one S1 site. Form C, which is as low, is a pair of S atoms 2.05 Å apart that share one S3 site. Form D, which is 0.01 eV higher, is a pair of S atoms 2.05 Å apart that share one S1 site. In HSE06, with the potential's correction for the cell's size, form D is the lowest, and form C is 0.01 eV higher, form B is 0.02 eV higher and form A is 0.12 eV higher. Energies are counted from the interstitial's lowest form, and the potential's values, with the same correction for the cell's size, are in brackets. Those values, all of the potential's other figures below and the lengths of the hops come from structures that the potential relaxed and DFT didn't. The interstitial's hops calculated in HSE06 are one from form D to form C, in which 3 atoms move together, by 2.35, 1.17 and 1.06 Å, with its saddle at 0.39 eV (0.32); one from form D to form B, in which 3 atoms move together, by 3.16, 1.11 and 1.06 Å, at 0.43 eV (0.27); one from form B to form B, in which 3 atoms move together, by 2.30, 1.11 and 1.10 Å, at 0.43 eV (0.27); one from form D to form D, in which 3 atoms move together, by 3.26, 1.14 and 1.06 Å, at 0.43 eV (0.26); one from form D to form B, in which 3 atoms move together, by 2.39, 1.14 and 1.10 Å, at 0.43 eV (0.26); one from form C to form B, in which 3 atoms move together, by 3.24, 1.11 and 1.04 Å, at 0.45 eV (0.31); one from form A to form A, in which 3 atoms move together, by 2.23, 1.39 and 0.92 Å, at 0.45 eV (0.26). The potential's own energies, on structures that it relaxed and DFT didn't, give 0.26 eV. Taken as they stand, DFT's give a path along c at 0.43 eV, which includes 0.00 eV for the cell's size, from structures that the potential relaxed and DFT didn't. That figure is at best an upper limit, and doesn't count as a value. The path also needs 1 other kind of hop, with a lower saddle, which only the potential calculated. For such a defect a potential can be much farther from DFT than for a simple ion in a salt. In the supercell the potential has 0.21 eV for the saddle that limits its own easiest path, and on the same structures, with no atom moved, a second potential, PET-OMat, has 0.19 eV.", "The remaining notes are on the crystal's structure and ground state.", "In r²SCAN+rVV10, a gap as narrow as this crystal's is often half the real one, or less."]}, "run_times": {"this_calculation": ["HSE06 single point (12 atoms, 3×3×3 k-mesh): 27 s on 16 vCPUs (AMD EPYC).", "HSE06 single point, 22 runs (61 atoms, 4 k-points, spin-polarised): 1.9 to 2.7 min each on 32 vCPUs (AMD EPYC), summing to 50 min.", "r²SCAN+rVV10 single point (12 atoms, 3×3×3 k-mesh): 11 s on 4 vCPUs (AMD EPYC).", "r²SCAN+rVV10 single point, 11 runs (61 atoms, 4 k-points, spin-polarised): 29 to 36 s each on 16 vCPUs (AMD EPYC), summing to 6.0 min.", "The learned potential PET-MAD, relaxations and nudged elastic bands for an interstitial's hops, then single points of the smaller cell in PET-OMat (61 atoms, at least 16 paths, minima and saddles relaxed again with 301 atoms): 2.4 h on 16 vCPUs (AMD EPYC).", "The learned potential PET-MAD, finite-difference Hessian to precondition DFT's steps, 11 runs (61 atoms): 43 to 57 s each on 4 vCPUs (AMD EPYC), summing to 9.2 min.", "Together these used 67 vCPU-hours."]}}